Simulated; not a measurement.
{"film": "Ir", "face": "Ir(211)", "precursor": "Ir(C2H4)2Cp", "co_reactants": ["H2O"], "abbreviations": {"CpH": "cyclopentadiene, C5H6", "Cp": "cyclopentadienyl, C5H5"}, "about": "A calculated cycle of thermal atomic layer deposition (ALD), in growth on one face of the film itself, so it says nothing of nucleation on another material. Its values are calculated, and use a measurement only where they say so. The precursor and the process may never have been tried, and volatility wasn't calculated. * marks an adsorbed species, (g) a gas and (s) a solid. Formulas show which atoms are joined, and no multiple bonds.", "caveat": "In rev-vdW-DF2's tests of this slab with Cl, CO and an adatom, a finer k-mesh than the energies' moved an energy of adsorption by up to 0.008 eV (0.4%), a wider cell (where the site was the same) by 0.009 eV (0.5%), and more held layers by 0.02 eV (1.2%), where the percentages are of those energies' mean size.", "series": ["Thermal ALD on Ir(211) with H2O, in which the metal's precursor changes", "Thermal ALD on Ir(211) from Ir(C2H4)2Cp, in which the co-reactant changes", "Thermal ALD from Ir(C2H4)2Cp and H2O, in which the film or its face changes"], "conditions": "Ir(C2H4)2Cp at 10 Pa for 2 s, then H2O at 100 Pa for 10 s, each followed by 5 s in vacuum.", "method": {"slab": "The slab was cut from the crystal at rev-vdW-DF2's lattice (a = 3.859 Å), and is 8.5 Å thick, with its lowest 50% of atoms held. It has (111) terraces three atoms wide, between (100) steps.", "dft": "Plane-wave PAW DFT in our DFT code. Each adsorbed fragment and each step was calculated alone on a slab about 11 to 14 Å wide. Learned potentials proposed poses and paths, and rev-vdW-DF2 gave the structures and the adsorbates' harmonic vibrations. r²SCAN+rVV10, optB88-vdW and RPBE are single points on those. optB88-vdW is close kin to rev-vdW-DF2, so their agreement shows little. RPBE has no dispersion, and can leave a molecule unbound on those structures, which acts as a false barrier to its landing, so its kinetics means little for bulky precursors.", "network": "The steps were listed by rule: the loss of each ligand, the scissions of small fragments, chosen transfers of H and of ligands, and the ways to volatile products. A step outside that list may be faster. A metal complex or silane that any of our cycles doses is taken only in the pose in which it lands, even where a step makes it on the face. Some have a form that is lower by 0.2 to about 2 eV, so such a step can be far too slow. A larger ligand breaks down only by the one or two routes that a rough search with the learned potential PET-MAD found easiest, and takes H in one order. That choice matters: for one Ru precursor, adding other cycles' carbon fragments cut the growth 7 to 600 times, and the precursor's own deposition thousands of times.", "rates": "Harmonic transition-state theory, on the adsorbates' own modes less a saddle's lowest, with those under 50 cm⁻¹ raised to that, and ideal gases with their full entropy. There's no tunnelling, and equivalent paths count once. Diffusion and a molecule's landing in its adsorbed state are assumed to have no barrier. An atom joins or leaves a solid, with no barrier, as a bare adatom. On a flat face a lone one usually lies well above the solid, so the last ligand may leave more easily at a real step or island. A metal atom can also do so with one of the face's O, as at a kink, and in a further run with one halogen. Either can give etching, which may or may not be real. Where DFT's layers of a compound film's own elements, or of Al or Zn, gather into islands, atoms also pass straight between those and the solids, which can speed etching as well as growth, though a step's values are a lone adatom's. Other atoms first have to leave theirs.", "simulation": "Our own mean-field rate equations, with 15 sites a nm² and nothing fitted to measurements, ran from the clean face for up to 100 cycles. Residues can go on building up for thousands, so even a growth that isn't marked as still changing may later fall, or stop. By-products never return, one with a metal, Si or B but no C or H leaves no faster than its vapour pressure in that functional allows (where it isn't also a reactant, and the calculated solids and 100 Pa of O2 can make it up; RPBE's is often many powers of ten above the others', and can give false etching), and the face keeps its structure. In a cycle, residues stay on top and block the face, and a solid that their chemical potentials favour is only noted. The precursor was also run by itself, on the steps that all its cycles on this face share, and once more with its metal's carbides, nitrides, oxides and phosphides free to grow and one atomic layer of the film within reach. Any carbon of its own can also become graphite, with no barrier, in a third such run, and in no other. In those three its own O, and its N except on a nitride, are crowded as its other fragments are. No other solid has a surface of its own, so the model can miss the growth of an oxide that ends a real window. The cycles ended sooner only where they repeated exactly, or were very slow to integrate. Any others are marked as still changing if their deposit varied by over 5% plus 0.005 atoms a nm² in the last 30, unless they swing. A swing's mean can depend on the time steps. Bare foreign adatoms that are under 1e-20 a site name no solid, unless the face also holds islands of them, or bare carbon chains.", "crowding": "A fragment's binding weakens as in DFT's layers of it, or of one with the same two or more atoms other than H, and steeply beyond the densest, which a small cell can make too sharp for a large ligand. Any other, and NH3, is raised by the layer's spreading pressure times its van der Waals footprint, and if it's volatile by at most its binding. Any attraction in DFT's layers is left out, unless single atoms gather into islands. A gas with a calculated vapour pressure counts as volatile above 1e-4 Pa, a sharp switch that can itself start or stop the growth. Only this cycle's own layers lend their curves, so another cycle on this face may crowd the same fragment differently. A molecule that may lie on top of the layer takes almost no room, so one that evaporates slowly can pile up past a layer. A metal complex's saddle is raised as its reactants are, and any other by the mean of its two sides. There are no hydrogen bonds between unlike species, so NH3 and H2O are hindered too much. In 5678 of our rev-vdW-DF2 calculations of a fragment or a saddle in a layer of another, made after this rule was chosen, the mean rise was 0.52 eV, and 0.80 eV by this rule, whose mean error was 0.50 eV (77% of the rises' mean size). 40% of those layers were of O, CO, Cl or F, and 75% on pure metals. A full layer can jam, since a step's products need their whole size in it, which can give a false lack of growth. Growth can be very sensitive to those sizes: making one residue 7% smaller cut one cycle's a hundredfold, and giving fragments that differ only in H their own sizes, in place of one, moved some onsets by over 200 K, in several functionals alike. The model also assumes that H crowds only H, that bare metal atoms crowd only each other, that a co-reactant's own O, N, halogen, Si, B, Al or Zn species crowd only each other (but for O beside a halide or oxide precursor), and that all the rest crowd each other. In DFT's layers those groups do crowd each other. The assumption stands in for a real layer's defects and for reactions on top of it, so the groups' amounts can add up to more than a real face holds. One further run has a single group. Where a layer was calculated in two cells, and its lone fragment binds more strongly in the wider one than in the narrower, that gain is left out, as is any smaller repulsion."}, "checks_against_measurements": ["This model missed our pass mark against published processes (70% of each outcome right, and temperatures within 50 K, better than guessing their median and 75% in order). So did an earlier version, whose cases guided its changes. It ran at its own doses, on flat faces, and is fitted to no case, but wasn't built blind to any. Growth counted, self-limited or not, at any temperature that the paper tried, unless one foreign solid stayed favoured. The figures are rev-vdW-DF2's. Its new cases are too few for a pass. Of 6 processes that grew the metal, it grew it in 3, but all of those are just old cases with one more dose. In 6 that grew an oxide or a nitride, it grew no metal, but nothing else either. For 7 precursors, its temperatures of decomposition were a mean 219 K from the published ones (42% of the absolute temperature; +162 K with its sign), or 120 K (23%; +40 K) if their carbon can become graphite, against 85 K for guessing their median. Many of the published ones are only upper bounds, and one is disputed. On the old cases, which are no test of the changes, it grew the metal in 19 of the 24 that did (RPBE in 4, and rev-vdW-DF2 in 2 if every adsorbate crowds every other), and wrongly in 3 of the 11 that didn't. It was off by 78 K (16%; +58 K) in 18 lowest reported temperatures of growth, against 47 K for guessing, and by 267 K (50%; +255 K) in 8 of decomposition, or 126 K (24%; +37 K) with graphite, against 86 K. Temperatures outside 50 to 650 °C count as those ends, and without graphite 9 of the 15 precursors didn't decompose below 650 °C. Most of the processes that grew the metal burn the ligands of Ru, Rh or Ir, and none confirms the model's growth from a chloride, or of a silicide or an aluminide.", "Against the tabulated enthalpies of 26 whole reactions of 12 precursors (halides, carbonyls and RuO₄), for each molecule of precursor, the mean absolute error was 1.57 eV (47% of the mean size) in rev-vdW-DF2, 1.59 (47%) in r²SCAN+rVV10, 1.94 (57%) in optB88-vdW and 1.76 (52%) in RPBE. Every one was too far uphill in every method, so the methods' spread doesn't show this error. VASP repeated three of them in all but RPBE, and was a further 0.05 to 0.36 eV uphill (2% to 13% of the error). In rev-vdW-DF2, 93 differences between them of over 0.3 eV (5.1 on average) were 15% off, and 95% had the right sign. So rev-vdW-DF2 missed our pass mark (0.5 eV and 15%). For 3 that burn two precursors' ligands, the mean absolute error was 5.53 eV (8.9% of the mean size) in rev-vdW-DF2, 4.46 (7.1%) in r²SCAN+rVV10, 5.67 (9.1%) in optB88-vdW and 4.88 (7.8%) in RPBE. So rev-vdW-DF2 missed our pass mark (the same).", "Against 15 barriers of small molecules on Ru, Rh, Ir and NiAl, derived from measurements (three are those of functionals that match molecular beams, one of them RPBE), the mean absolute error was 0.41 eV (46% of the mean size) in rev-vdW-DF2, 0.50 (55%) in r²SCAN+rVV10, 0.35 (39%) in optB88-vdW and 0.16 (18%) in RPBE. On average rev-vdW-DF2 put the 7 from the gas 0.56 eV (77%) too low, the 5 splittings on the surface 0.29 eV (31%) too low and the 3 recombinations 0.28 eV (22%) too high. In rev-vdW-DF2, 29 differences between them of over 0.2 eV (0.87 on average) were 58% off, and 86% had the right sign. So rev-vdW-DF2 missed our pass mark (0.2 eV and 25%, with differences under 50% off and 85% right in sign). RPBE met it. Trends between faces are barely tested. No measured case had a halogen, a precursor or a large ligand, or was on Mo or a silicide.", "Against 9 binding energies of H, O and small molecules on Ru, Rh and Ir, derived from measurements, the mean absolute error was 0.33 eV (29% of the mean size) in rev-vdW-DF2, 0.49 (43%) in r²SCAN+rVV10, 0.33 (29%) in optB88-vdW and 0.29 (25%) in RPBE. In rev-vdW-DF2, all of them were too strong. RPBE's error is mostly that of NH₃ and two alkanes, which it binds too weakly or not at all. In rev-vdW-DF2, 7 differences between them of over 0.2 eV (0.61 on average) were 25% off, and 100% had the right sign. So rev-vdW-DF2 missed our pass mark (0.2 eV and 25%, with differences under 50% off and 85% right in sign). Trends between faces are barely tested. No measured case had a halogen, a precursor or a large ligand, or was on Mo or a compound."], "this_network": {"fragments": 66, "steps": {"with a saddle": 88, "with no saddle on their lowest proposed path": 3, "with an estimated top": 2}, "layers": 13}, "how_steps_are_given": "Each functional's list is the reaction energy and the barrier (electronic, in eV), and log10 of the rate constant per second at 200, 300 and 400 °C. All are for the bare face, and count from reactants that lie apart, so crowding changes them. A rate is the constant times each reactant's coverage, and a landing's is for one site at its dose's pressure. The bonds and the prefactor are rev-vdW-DF2's, and the prefactor goes with the electronic barrier at 300 °C. The lists of fastest steps rank only scissions, chosen transfers and desorption, and not additions or most other reverse steps, which may be faster.", "cycle": {"simulation": "rev-vdW-DF2's at 325 °C", "outcome": "self-limited growth", "its last cycle's balance for each Ir atom, to two figures, without traces but with side reactions, which an endless supply of gas can make huge": "Ir(C2H4)2Cp(g) + 4.6 H2O(g) → Ir(s) + 0.66 CpH(g) + 1.6 C2H4(g) + 2.2 CO2(g) + 0.31 CO(g) + 5.9 H2(g)", "route": "One closed route along that cycle's net flows, for one unit of Ir. Others run beside it, so its net reaction needn't be the balance.", "net": {"reaction": "Ir(C2H4)2Cp(g) + 9/4 H2O(g) → Ir(s) + 7/8 CpH(g) + 7/4 C2H4(g) + 9/8 CO2(g) + 21/8 H2(g)", "agreement": "The functionals agree on the sign at 300 °C, where they differ by up to 0.65 eV, or 30% of its mean size.", "by_other_methods": {"about": "Enthalpy at 298 K, partly from measurement. The gases and the solid's free atoms are in each method, in Gaussians, with rev-vdW-DF2's vibrations. The atoms condense by their elements' measured enthalpies of sublimation (CRC Handbook, 2000), and a compound forms from its elements in rev-vdW-DF2. It has no spin–orbit coupling, whose lowering of a heavy atom would put deposition further downhill. No rate or simulation uses it. Against the tabulated enthalpies of 12 reductions of gaseous halides and oxides by H₂, the mean absolute error was 0.46 eV (20% of the mean size) in ωB97M-V, 0.55 (23%) in ωB97M(2) and 0.35 (15%) in CCSD(T). So ωB97M-V missed our pass mark (0.5 eV and 15%). On the 26 reactions by which the slabs' methods were checked, the mean absolute error was 0.72 eV (21% of the mean size) in ωB97M-V, 0.85 (25%) in ωB97M(2) and 0.32 (9.4%) in CCSD(T). On the 3 that burn ligands, the mean absolute error was 1.68 eV (2.7% of the mean size) in ωB97M-V, 1.68 (2.7%) in ωB97M(2) and 0.32 (2.1%) in CCSD(T) (on the 1 that gave a value). No scored case had Rh or Ir.", "enthalpy_at_25_°C_eV": {"CCSD(T)": 1.09, "ωB97M-V": 0.87, "ωB97M(2)": 1.61}}}, "doses": [{"dose": "Ir(C2H4)2Cp", "sum": "Ir(C2H4)2Cp(g) → Ir(s) + 7/8 CpH(g) + 7/4 C2H4(g) + 3/8 CHCHC*", "steps": [{"step": "Ir(C2H4)2Cp(g) → Ir(C2H4)2(Cp)*", "rev-vdW-DF2": [-4.92, 0.0, 3.7, 3.6, 3.6], "r²SCAN+rVV10": [-5.62, 0.0, 3.7, 3.6, 3.6], "optB88-vdW": [-4.73, 0.0, 3.7, 3.6, 3.6], "RPBE": [-2.34, 0.0, 3.7, 3.6, 3.6]}, {"step": "Ir(C2H4)2(Cp)* → Ir(C2H4)2* + (Cp)*", "rev-vdW-DF2": [-0.82, 0.01, 12.4, 12.4, 12.4], "r²SCAN+rVV10": [-0.85, 0.01, 12.5, 12.5, 12.5], "optB88-vdW": [-0.8, 0.03, 12.2, 12.2, 12.3], "RPBE": [-1.01, 0.02, 12.4, 12.4, 12.4], "bonds_at_the_saddle": "Ir–C 2.44 Å", "log10_prefactor": 12.5}, {"step": "Ir(C2H4)2* → Ir(C2H4)* + C2H4*", "rev-vdW-DF2": [-0.76, 0.13, 11.2, 11.5, 11.7], "r²SCAN+rVV10": [-0.77, 0.11, 11.4, 11.7, 11.8], "optB88-vdW": [-0.78, 0.15, 11.0, 11.3, 11.5], "RPBE": [-0.96, 0.13, 11.2, 11.5, 11.7], "bonds_at_the_saddle": "Ir–C 2.31 Å", "log10_prefactor": 12.6}, {"step": "(Cp)* → cyclo[CCHCHCHCH]* + H*", "times": "1/8", "rev-vdW-DF2": [0.11, 1.16, 2.7, 4.6, 6.0], "r²SCAN+rVV10": [-0.1, 1.06, 3.8, 5.5, 6.7], "optB88-vdW": [0.25, 1.3, 1.2, 3.4, 4.9], "RPBE": [0.51, 1.56, -1.6, 1.1, 3.0], "bonds_at_the_saddle": "C–H 1.48 Å", "log10_prefactor": 14.8}, {"step": "cyclo[CCHCHCHCH]* → CHCHCHCHC*", "times": "1/8", "rev-vdW-DF2": [-0.24, 1.07, 1.9, 3.9, 5.2], "r²SCAN+rVV10": [-0.19, 1.06, 2.0, 4.0, 5.3], "optB88-vdW": [-0.29, 1.13, 1.3, 3.3, 4.8], "RPBE": [-0.46, 1.06, 2.0, 4.0, 5.3], "bonds_at_the_saddle": "C–C 2.01 Å", "log10_prefactor": 13.3}, {"step": "CHCHCHCHC* → CCHCHCHC* + H*", "times": "1/8", "rev-vdW-DF2": [-0.28, 0.38, 10.7, 11.3, 11.7], "r²SCAN+rVV10": [-0.33, 0.32, 11.4, 11.9, 12.2], "optB88-vdW": [-0.19, 0.41, 10.4, 11.0, 11.4], "RPBE": [-0.08, 0.38, 10.7, 11.3, 11.7], "bonds_at_the_saddle": "C–H 1.38 Å", "log10_prefactor": 14.6}, {"step": "CCHCHCHC* → CCHCHCC* + H*", "times": "1/8", "rev-vdW-DF2": [-0.01, 0.83, 5.9, 7.2, 8.1], "r²SCAN+rVV10": [-0.2, 0.75, 6.8, 7.9, 8.8], "optB88-vdW": [0.1, 0.96, 4.5, 6.0, 7.1], "RPBE": [-0.12, 0.91, 5.0, 6.5, 7.5], "bonds_at_the_saddle": "C–H 1.61 Å", "log10_prefactor": 14.5}, {"step": "CCHCHCC* → CCHCHC* + C*", "times": "1/8", "rev-vdW-DF2": [-0.04, 1.28, 0.4, 2.7, 4.4], "r²SCAN+rVV10": [-0.12, 1.35, -0.3, 2.1, 3.8], "optB88-vdW": [-0.05, 1.14, 1.9, 4.0, 5.4], "RPBE": [-0.05, 1.12, 2.1, 4.1, 5.5], "bonds_at_the_saddle": "C–C 2.39 Å", "log10_prefactor": 14.0}, {"step": "CCHCHC* → CHCHC* + C*", "times": "1/8", "rev-vdW-DF2": [-0.35, 1.17, 1.0, 3.1, 4.6], "r²SCAN+rVV10": [-0.51, 1.11, 1.6, 3.6, 5.0], "optB88-vdW": [-0.35, 1.21, 0.6, 2.8, 4.3], "RPBE": [-0.3, 1.25, 0.2, 2.4, 4.0], "bonds_at_the_saddle": "C–C 1.73 Å", "log10_prefactor": 13.4}, {"step": "Ir(C2H4)* → Ir* + C2H4*", "rev-vdW-DF2": [0.06, 0.67, 5.2, 6.5, 7.3], "r²SCAN+rVV10": [0.06, 0.67, 5.3, 6.5, 7.3], "optB88-vdW": [0.07, 0.67, 5.2, 6.5, 7.3], "RPBE": [0.22, 0.84, 3.5, 5.0, 6.1], "bonds_at_the_saddle": "Ir–C 3.08 Å", "log10_prefactor": 12.4}, {"step": "C2H4* → CH2CH* + H*", "times": "1/4", "rev-vdW-DF2": [-0.37, 0.27, 10.9, 11.2, 11.5], "r²SCAN+rVV10": [-0.5, 0.19, 11.7, 11.9, 12.0], "optB88-vdW": [-0.31, 0.34, 10.1, 10.6, 10.9], "RPBE": [-0.34, 0.3, 10.6, 11.0, 11.2], "bonds_at_the_saddle": "C–H 1.53 Å", "log10_prefactor": 13.6}, {"step": "C2H4* → C2H4(g)", "times": "7/4", "rev-vdW-DF2": [2.01, 2.01, -4.3, -0.7, 1.8], "r²SCAN+rVV10": [2.26, 2.26, -7.0, -2.9, -0.1], "optB88-vdW": [1.94, 1.94, -3.6, -0.1, 2.3], "RPBE": [1.32, 1.32, 3.0, 5.3, 7.0], "log10_prefactor": 17.0}, {"step": "CH2CH* → CH2C* + H*", "times": "1/4", "rev-vdW-DF2": [-0.17, 0.55, 8.1, 9.0, 9.5], "r²SCAN+rVV10": [-0.26, 0.52, 8.4, 9.2, 9.8], "optB88-vdW": [-0.08, 0.65, 7.1, 8.1, 8.8], "RPBE": [-0.07, 0.7, 6.5, 7.6, 8.4], "bonds_at_the_saddle": "C–H 1.36 Å", "log10_prefactor": 13.8}, {"step": "CH2C* → CHC* + H*", "times": "1/4", "rev-vdW-DF2": [-0.62, 0.27, 11.4, 11.6, 11.8], "r²SCAN+rVV10": [-0.75, 0.2, 12.0, 12.2, 12.3], "optB88-vdW": [-0.48, 0.4, 9.9, 10.4, 10.8], "RPBE": [-0.38, 0.5, 8.9, 9.6, 10.1], "bonds_at_the_saddle": "C–H 1.44 Å", "log10_prefactor": 14.0}, {"step": "(Cp)* + H* → CpH*", "times": "7/8", "rev-vdW-DF2": [0.3, 1.01, 2.0, 3.9, 5.3], "r²SCAN+rVV10": [0.38, 1.07, 1.4, 3.4, 4.8], "optB88-vdW": [0.21, 1.03, 1.8, 3.7, 5.1], "RPBE": [0.13, 1.02, 1.8, 3.8, 5.1], "bonds_at_the_saddle": "C–H 1.46 Å", "log10_prefactor": 12.8}, {"step": "CpH* → CpH(g)", "times": "7/8", "rev-vdW-DF2": [3.32, 3.32, -16.3, -10.3, -6.2], "r²SCAN+rVV10": [3.75, 3.75, -21.0, -14.2, -9.4], "optB88-vdW": [3.2, 3.2, -15.1, -9.3, -5.3], "RPBE": [2.1, 2.1, -3.4, 0.4, 3.0], "log10_prefactor": 18.9}, {"step": "C* + H* → CH*", "times": "1/4", "rev-vdW-DF2": [-0.05, 0.89, 3.9, 5.6, 6.7], "r²SCAN+rVV10": [0.08, 0.97, 3.1, 4.9, 6.1], "optB88-vdW": [-0.09, 0.9, 3.8, 5.5, 6.7], "RPBE": [-0.12, 0.87, 4.1, 5.7, 6.9], "bonds_at_the_saddle": "C–H 1.51 Å", "log10_prefactor": 13.4}, {"step": "CHC* + CH* → CHCHC*", "times": "1/4", "rev-vdW-DF2": [0.16, 1.56, -3.7, -0.8, 1.3], "r²SCAN+rVV10": [0.22, 1.6, -4.1, -1.1, 1.0], "optB88-vdW": [0.1, 1.53, -3.4, -0.5, 1.5], "RPBE": [0.15, 1.6, -4.1, -1.1, 1.0], "bonds_at_the_saddle": "C–C 2.07 Å", "log10_prefactor": 12.9}, {"step": "Ir* → Ir(s)"}]}, {"dose": "H2O", "sum": "3/8 CHCHC* + 9/4 H2O(g) → 9/8 CO2(g) + 21/8 H2(g)", "steps": [{"step": "CHCHC* → CHC* + CH*", "times": "3/8", "rev-vdW-DF2": [-0.16, 1.4, -1.1, 1.4, 3.2], "r²SCAN+rVV10": [-0.22, 1.37, -0.8, 1.6, 3.4], "optB88-vdW": [-0.1, 1.43, -1.5, 1.1, 2.9], "RPBE": [-0.15, 1.45, -1.6, 1.0, 2.8], "bonds_at_the_saddle": "C–C 2.07 Å", "log10_prefactor": 13.7}, {"step": "H2O(g) → H2O*", "times": "9/4", "rev-vdW-DF2": [-0.72, 0.0, 5.3, 5.2, 5.2], "r²SCAN+rVV10": [-0.9, 0.0, 5.3, 5.2, 5.2], "optB88-vdW": [-0.71, 0.0, 5.3, 5.2, 5.2], "RPBE": [-0.29, 0.0, 5.3, 5.2, 5.2]}, {"step": "CHC* → CH* + C*", "times": "3/8", "rev-vdW-DF2": [0.23, 1.35, -0.8, 1.7, 3.4], "r²SCAN+rVV10": [0.16, 1.33, -0.7, 1.8, 3.5], "optB88-vdW": [0.19, 1.31, -0.4, 1.9, 3.6], "RPBE": [0.15, 1.32, -0.5, 1.9, 3.6], "bonds_at_the_saddle": "C–C 2.28 Å", "log10_prefactor": 13.5}, {"step": "CH* → C* + H*", "times": "3/4", "rev-vdW-DF2": [0.05, 0.94, 4.4, 6.0, 7.1], "r²SCAN+rVV10": [-0.08, 0.89, 4.9, 6.4, 7.4], "optB88-vdW": [0.09, 0.99, 3.9, 5.5, 6.7], "RPBE": [0.12, 0.99, 3.9, 5.5, 6.7], "bonds_at_the_saddle": "C–H 1.51 Å", "log10_prefactor": 14.2}, {"step": "2 H* → H2*, with no saddle by assumption", "times": "21/8", "note": "Many starts of H2* fell apart as they relaxed on the learned potential PET-MAD, so the simulation lets it split and rejoin with no saddle, beside any path that has one. DFT didn't test that."}, {"step": "H2* → H2(g)", "times": "21/8", "rev-vdW-DF2": [0.06, 0.06, 11.6, 11.6, 11.5], "r²SCAN+rVV10": [0.07, 0.07, 11.5, 11.5, 11.4], "optB88-vdW": [0.07, 0.07, 11.4, 11.4, 11.4], "RPBE": [-0.02, 0.0, 12.4, 12.2, 12.1], "log10_prefactor": 12.1}, {"step": "CO2* → CO2(g)", "times": "9/8", "rev-vdW-DF2": [0.62, 0.62, 9.2, 10.3, 11.0], "r²SCAN+rVV10": [0.79, 0.79, 7.4, 8.8, 9.7], "optB88-vdW": [0.61, 0.61, 9.3, 10.3, 11.1], "RPBE": [0.07, 0.07, 13.0, 13.1, 13.1], "log10_prefactor": 15.7}, {"step": "H2O* + O* → 2 OH*", "times": "9/4", "rev-vdW-DF2": [-0.44, 0.33, 9.3, 9.7, 10.0], "r²SCAN+rVV10": [-0.52, 0.4, 8.5, 9.1, 9.4], "optB88-vdW": [-0.45, 0.33, 9.2, 9.6, 9.9], "RPBE": [-0.38, 0.28, 9.8, 10.1, 10.3], "bonds_at_the_saddle": "O–H 1.16 Å, H–O 1.27 Å", "log10_prefactor": 12.6}, {"step": "OH* → H* + O*", "times": "9/2", "rev-vdW-DF2": [-0.29, 0.95, 4.5, 5.9, 7.0], "r²SCAN+rVV10": [-0.32, 0.99, 4.1, 5.6, 6.7], "optB88-vdW": [-0.26, 1.01, 3.9, 5.4, 6.5], "RPBE": [-0.27, 1.06, 3.2, 4.9, 6.1], "bonds_at_the_saddle": "O–H 1.39 Å", "log10_prefactor": 14.3}, {"step": "C* + O* → CO*", "times": "9/8", "rev-vdW-DF2": [-0.77, 1.3, -0.9, 1.5, 3.2], "r²SCAN+rVV10": [-0.7, 1.4, -1.9, 0.7, 2.5], "optB88-vdW": [-0.83, 1.34, -1.3, 1.1, 2.9], "RPBE": [-1.08, 1.45, -2.5, 0.2, 2.1], "bonds_at_the_saddle": "C–O 1.97 Å", "log10_prefactor": 13.0}, {"step": "CO* + O* → CO2*", "times": "9/8", "rev-vdW-DF2": [1.27, 1.66, -5.4, -2.3, -0.1], "r²SCAN+rVV10": [1.4, 1.81, -7.0, -3.6, -1.3], "optB88-vdW": [1.28, 1.67, -5.5, -2.4, -0.2], "RPBE": [1.3, 1.84, -7.3, -3.9, -1.5], "bonds_at_the_saddle": "C–O 1.68 Å", "log10_prefactor": 12.3}]}]}, "competing_reactions": {"fastest_steps_of_each_reactant_and_ligand": {"Ir(C2H4)2(Cp)*": [{"step": "Ir(C2H4)2(Cp)* → Ir(C2H4)2* + (Cp)*", "values": "as above"}, {"step": "Ir(C2H4)2(Cp)* → Ir(C2H4)(Cp)* + C2H4*", "note": "Its top isn't a converged saddle, but is held where a learned potential's was. In DFT further bonds parted beyond its top.", "rev-vdW-DF2": [-0.57, 0.29, 9.5, 10.1, 10.5], "r²SCAN+rVV10": [-0.55, 0.26, 9.8, 10.3, 10.7], "optB88-vdW": [-0.59, 0.33, 9.1, 9.7, 10.2], "RPBE": [-0.68, 0.31, 9.3, 9.9, 10.3], "log10_prefactor": 12.6}, {"step": "Ir(C2H4)2(Cp)* → Ir(cyclo[CCHCHCHCH])(C2H4)2* + H*", "rev-vdW-DF2": [-0.74, 1.1, 0.7, 2.6, 3.9], "r²SCAN+rVV10": [-0.85, 1.07, 1.0, 2.9, 4.2], "optB88-vdW": [-0.63, 1.23, -0.7, 1.4, 3.0], "RPBE": [-0.68, 1.41, -2.7, -0.2, 1.6], "bonds_at_the_saddle": "C–H 1.42 Å", "log10_prefactor": 12.2}, {"step": "Ir(C2H4)2(Cp)* → Ir(C2H4)2Cp(g)", "rev-vdW-DF2": [4.92, 4.92, -34.6, -25.3, -18.8], "r²SCAN+rVV10": [5.62, 5.62, -42.2, -31.5, -24.1], "optB88-vdW": [4.73, 4.73, -32.7, -23.7, -17.5], "RPBE": [2.34, 2.34, -7.2, -2.7, 0.4], "log10_prefactor": 17.9}], "H2O*": [{"step": "H2O* + O* → 2 OH*", "values": "as above"}, {"step": "H2O* → H2O(g)", "rev-vdW-DF2": [0.72, 0.72, 7.8, 9.0, 9.7], "r²SCAN+rVV10": [0.9, 0.9, 5.9, 7.4, 8.4], "optB88-vdW": [0.71, 0.71, 8.0, 9.1, 9.8], "RPBE": [0.29, 0.29, 12.4, 12.8, 13.0], "log10_prefactor": 15.3}, {"step": "H2O* → OH* + H*", "rev-vdW-DF2": [-0.73, 0.62, 7.1, 8.0, 8.5], "r²SCAN+rVV10": [-0.84, 0.68, 6.4, 7.3, 8.0], "optB88-vdW": [-0.72, 0.63, 6.9, 7.8, 8.4], "RPBE": [-0.65, 0.64, 6.8, 7.7, 8.3], "bonds_at_the_saddle": "O–H 1.41 Å", "log10_prefactor": 13.4}], "C2H4*": [{"step": "C2H4* → CH2CH* + H*", "values": "as above"}, {"step": "C2H4* → 2 CH2*", "rev-vdW-DF2": [-0.19, 1.06, 2.4, 4.3, 5.7], "r²SCAN+rVV10": [-0.26, 1.05, 2.5, 4.4, 5.7], "optB88-vdW": [-0.18, 1.08, 2.1, 4.1, 5.5], "RPBE": [-0.22, 1.05, 2.5, 4.4, 5.7], "bonds_at_the_saddle": "C–C 2.05 Å", "log10_prefactor": 13.6}, {"step": "C2H4* → C2H4(g)", "values": "as above"}], "(Cp)*": [{"step": "(Cp)* → cyclo[CCHCHCHCH]* + H*", "values": "as above"}]}, "the_precursor_alone": {"about": "One dose and purge of the precursor on the clean face at 400 °C, in rev-vdW-DF2's simulation.", "gases_given_off_less_taken_up_per_nm2": {"H2(g)": 5.5, "C2H4(g)": 4.1, "Ir(C2H4)2Cp(g)": -3.4, "CpH(g)": 1.3, "C2H2(g)": 0.0053}, "left_on_each_nm2": {"CHCHC*": 3.8, "CCHCHC*": 0.88, "C2*": 0.64}, "one_of_its_routes": "Ir(C2H4)2Cp(g) → Ir(s) + 5/6 CpH(g) + 1/6 CCHCHC* + 11/6 C2H4(g) + 1/6 CHCHC*", "steps": [{"step": "Ir(C2H4)2Cp(g) → Ir(C2H4)2(Cp)*", "values": "as above"}, {"step": "Ir(C2H4)2(Cp)* → Ir(C2H4)2* + (Cp)*", "values": "as above"}, {"step": "Ir(C2H4)2* → Ir(C2H4)* + C2H4*", "values": "as above"}, {"step": "(Cp)* → cyclo[CCHCHCHCH]* + H*", "times": "1/6", "values": "as above"}, {"step": "cyclo[CCHCHCHCH]* → CHCHCHCHC*", "times": "1/6", "values": "as above"}, {"step": "CHCHCHCHC* → CCHCHCHC* + H*", "times": "1/6", "values": "as above"}, {"step": "CCHCHCHC* → CCHCHCC* + H*", "times": "1/6", "values": "as above"}, {"step": "CCHCHCC* → CCHCHC* + C*", "times": "1/6", "values": "as above"}, {"step": "Ir(C2H4)* → Ir* + C2H4*", "values": "as above"}, {"step": "C2H4* → CH2CH* + H*", "times": "1/6", "values": "as above"}, {"step": "C2H4* → C2H4(g)", "times": "11/6", "values": "as above"}, {"step": "CH2CH* → CH2C* + H*", "times": "1/6", "values": "as above"}, {"step": "CH2C* → CHC* + H*", "times": "1/6", "values": "as above"}, {"step": "(Cp)* + H* → CpH*", "times": "5/6", "values": "as above"}, {"step": "CpH* → CpH(g)", "times": "5/6", "values": "as above"}, {"step": "C* + H* → CH*", "times": "1/6", "values": "as above"}, {"step": "CHC* + CH* → CHCHC*", "times": "1/6", "values": "as above"}, {"step": "Ir* → Ir(s)", "values": "as above"}]}, "by_thermodynamics": {"about": "Each reactant's most favourable overall reaction by itself or with the film, whatever its rate, among the calculated solids and this network's gases, by rev-vdW-DF2's free energy at 300 °C.", "Ir(C2H4)2Cp": {"reaction": "Ir(C2H4)2Cp(g) → Ir(s) + 23/4 C(s) + 13/4 CH4(g)", "agreement": "The functionals agree on the sign at 300 °C, where they differ by up to 0.94 eV, or 14% of its mean size."}, "H2O": "none"}, "decomposition_in_the_gas": {"method": "Single points in Gaussian bases in our DFT code, on PBE0-D3(BJ) structures, for the single steps that a search with the learned potential OrbMol-v2 found likeliest. Saddles have transition-state theory's rates, and bonds that break without one a ceiling, from rejoining at every collision. The rates are for 10 Pa of the vapour in 100 Pa of N2, and are forward ones alone, so less is lost where the products rejoin. Surfaces, chains and routes of several steps aren't counted, and can be far faster. Against 5 measured rates of silanes' and aluminium alkyls' eliminations at high pressure, the rates were off by a mean factor of 18.1 in ωB97M-V, 19.8 in PBE0-D3(BJ) and 86.0 in r²SCAN-D4. As free-energy barriers, in ωB97M-V, 8 differences between them of over 0.2 eV (0.68 on average) were 29% off, and 100% had the right sign. So ωB97M-V missed our pass mark (tenfold, with differences under 50% off and 85% right in sign). No transition metal's rate was checked, nor the slowing at low pressure. These rates aren't in the simulation.", "Ir(C2H4)2Cp": {"fastest_at_400_°C": "Ir(C2H4)2Cp → Ir(C2H4)Cp + C2H4", "log10 of a ceiling on the calculated channels' forward rate per second at 200, 300 and 400 °C": {"ωB97M-V": [-3.6, 0.2, 2.9], "PBE0-D3(BJ)": [-4.6, -0.6, 2.2], "r²SCAN-D4": [-4.5, -0.5, 2.4], "ωB97M(2)": [-5.3, -1.1, 1.8], "CCSD(T)": [-4.0, -0.1, 2.7]}}, "H2O": {"fastest_at_400_°C": "H2O → OH + H", "log10 of a ceiling on the calculated channels' forward rate per second at 200, 300 and 400 °C": {"ωB97M-V": [-45.4, -36.0, -29.4], "PBE0-D3(BJ)": [-44.1, -35.0, -28.5], "r²SCAN-D4": [-44.1, -34.9, -28.5], "ωB97M(2)": [-45.7, -36.3, -29.6], "CCSD(T)": [-45.7, -36.3, -29.6]}}}}, "simulated_growth": {"about": "Simulated every 25 °C. Growth is the metal's atoms a nm² in the last cycle, and counts from 0.15. It's unlimited, as in chemical vapour deposition, if it's over 30 or if a dose of the precursor by itself still deposits over a quarter as much after 200 to 1,900 s of it, on the shared steps, which lack any traps or routes that this cycle's add. That deposit may then still be changing, by tenfold or more. What one reactant deposits otherwise is named at about that share, and etching is a net loss of the metal. Such rates assume an endless supply of gas. Self-limited growth needn't be saturated, since the cycle may clear the residues that stop a reactant by itself. A window is where growth is self-limited, the metal's share of the deposit is within 9 at.% of the film's, the precursor doesn't go on depositing with its residues, and no foreign solid is named. One is named only if it's favoured at the end of every dose (in unlimited growth, of the precursor's), among the elements and the incomplete set of compounds, nearly all binary, that were calculated. The face also has to hold over one atom a nm² of each of its foreign elements, even if only in whole ligands, so a solid may be favoured within a window too. Of several, the one that gains most for each of its atoms is named, though another may be more stable. Where the cycles swing, and no solid passes that test in all of them, one that passes it in over half of them is named. All four functionals put every checked deposition from a halide, a carbonyl or RuO4 too far uphill, by about half of its enthalpy's mean size, so a lack of growth, or etching, may be false even where they agree.", "doubt": "In the model all sites are alike, and each fragment and top has the best place that was found, so on this face every site can act as the step's edge, and the terraces have no paths of their own. As the precursor lands, a ligand already lets go of much of its hold on the metal, so its binding includes that, and its first barriers aren't those of the whole molecule. Whether a search finds such a form is partly chance, and can make similar precursors' binding differ by over 2 eV. The precursor's carbon has no sink in the model's main runs, so any that stays shuts the face, and limits the growth by assumption. A lack of deposition by the precursor alone, or a window's upper end, is therefore no sign that it's stable. In the other limit, if its carbon can also become graphite with no barrier, which may be too easy, the precursor alone first goes on depositing at 400 °C in rev-vdW-DF2. Only bare C atoms and chains become graphite, so any other fragments can jam the face, and delay that by over 100 K. Whether rev-vdW-DF2 has a window rests on which adsorbates are assumed to crowd each other.", "rev-vdW-DF2": {"outcomes": {"50 °C": "no growth of Ir, with solid C favoured", "75 °C": "self-limited growth, with solid C favoured", "100 to 225 °C": "no growth of Ir, with solid C favoured", "250 to 650 °C": "self-limited growth"}, "°C": [100, 150, 200, 250, 300, 350, 400], "Ir in a cycle": [0.077, 0, 0, 0.39, 8.5, 6.0, 3.9], "Ir from the precursor alone, with no sink for its carbon": [0, 0, 0, 0, 0, 0, 0], "Ir from the precursor alone, if its residues can form solids, and its carbon graphite, with no barrier": [0, 0.0063, 0.024, 0, 0, 0, 7.9], "still_changing_in_the_last_cycle": "75 to 125 °C", "earlier_cycles_that_did_grow_where_the_last_doesn't,_if_ten_or_more": {"50 °C": 16, "100 °C": 54, "125 °C": 21}, "C left in broken ligands by its first dose": [12, 16, 15, 16, 16, 16, 16], "at_50_°C_where_the_cycles_give_no_growth": {"left_on_each_nm2": {"O*": 5.7, "H*": 2.4, "CHC*": 1.6, "Ir(cyclo[CCHCHCHCH])(C2H4)2*": 0.62}, "most_limiting_step": "None was confirmed. Making Ir(C2H4)2* → Ir(C2H4)* + C2H4* ten times faster both ways raises the growth a few cycles later from 0.036 to 0.082, the most of 19 tried that pile up no residue, but that gain fades. Over the last 20 of 200 more cycles the mean growth is 0.038 with that haste, and 0.03 without. No other step was followed so long."}}, "r²SCAN+rVV10": {"outcomes": {"50 to 275 °C": "no growth of Ir, with solid C favoured", "300 to 650 °C": "self-limited growth"}, "°C": [100, 150, 200, 250, 300, 350, 400], "Ir in a cycle": [0.017, 0, 0, 0, 7.8, 4.6, 3.1], "Ir from the precursor alone, with no sink for its carbon": [0, 0, 0, 0, 0, 0, 0], "Ir from the precursor alone, if its residues can form solids, and its carbon graphite, with no barrier": [0, 0, 0.016, 0, 0, 0, 7.0], "still_changing_in_the_last_cycle": "50 and 100 to 125 °C", "earlier_cycles_that_did_grow_where_the_last_doesn't,_if_ten_or_more": {"50 °C": 17, "75 °C": 13}, "C left in broken ligands by its first dose": [12, 16, 16, 16, 17, 17, 17], "at_275_°C_where_the_cycles_give_no_growth": {"left_on_each_nm2": {"O*": 6.5, "CHCHC*": 5.6}, "most_limiting_step": "None was found within a few cycles, but making CHCHC* → CHC* + CH* ten times faster both ways helps later. Over the last 20 of 200 more cycles the mean growth is 4.2e-05 with that haste, and 7.8e-06 without. No other step was followed so long."}}, "optB88-vdW": {"outcomes": {"50 to 225 °C": "no growth of Ir, with solid C favoured", "250 to 650 °C": "self-limited growth"}, "°C": [100, 150, 200, 250, 300, 350, 400], "Ir in a cycle": [0.048, 0, 0, 8.8, 12, 9.1, 6.1], "Ir from the precursor alone, with no sink for its carbon": [0.007, 0.011, 0, 0, 0, 0, 0], "Ir from the precursor alone, if its residues can form solids, and its carbon graphite, with no barrier": [0.01, 0, 0.011, 0.014, 0, 0, 14], "still_changing_in_the_last_cycle": "75 to 125 °C", "earlier_cycles_that_did_grow_where_the_last_doesn't,_if_ten_or_more": {"50 °C": 15, "75 °C": 66, "100 °C": 55, "125 °C": 24, "150 °C": 16}, "C left in broken ligands by its first dose": [9.2, 14, 15, 16, 16, 16, 16], "at_225_°C_where_the_cycles_give_no_growth": {"left_on_each_nm2": {"O*": 7.2, "CHCHC*": 5.6}, "most_limiting_step": "The face is still slowly filling with C, of which the doses remove less than they bring."}}, "RPBE": {"outcomes": {"50 to 250 °C": "no growth of Ir, with solid C favoured", "275 to 300 °C": "self-limited growth, with solid C favoured", "325 to 650 °C": "self-limited growth"}, "°C": [100, 150, 200, 250, 300, 350, 400], "Ir in a cycle": [0.0063, 0.12, 0, 0, 10, 9.9, 6.5], "Ir from the precursor alone, with no sink for its carbon": [0, 0.025, 0, 0, 0, 0, 0], "Ir from the precursor alone, if its residues can form solids, and its carbon graphite, with no barrier": [0, 0.025, 0.01, 0.015, 0, 19, 16], "still_changing_in_the_last_cycle": "50 to 100 and 150 to 200 °C", "earlier_cycles_that_did_grow_where_the_last_doesn't,_if_ten_or_more": {"75 °C": 16, "100 °C": 11, "125 °C": 11, "150 °C": 80, "175 °C": 48, "200 °C": 32, "225 °C": 15, "250 °C": 15}, "C left in broken ligands by its first dose": [2.1, 4.4, 7.9, 14, 14, 14, 14], "at_250_°C_where_the_cycles_give_no_growth": {"left_on_each_nm2": {"CHCHC*": 5.6, "O*": 3.7}, "most_limiting_step": "CHCHC* → CHC* + CH*, in the dose and purge of H2O. Its barrier on the bare face is 1.45 eV. Made ten times faster both ways, it raises the growth a few cycles later from 2.7e-05 to 8.9e-05, the most of 26 tried that pile up no residue. Over the last 20 of 200 more cycles the mean growth is 0.00033 with that haste, and 2.6e-05 without."}}, "rev-vdW-DF2, if every adsorbate crowds every other": {"50 to 525 °C": "no growth of Ir, with solid C favoured", "550 °C": "self-limited growth, with solid C favoured", "575 to 650 °C": "self-limited growth"}}, "one_simulated_cycle": {"about": "Cycle 4 of rev-vdW-DF2's simulation at 325 °C, on each nm². Only the largest amounts are given.", "doses": [{"dose": "Ir(C2H4)2Cp", "gases_given_off_less_taken_up": {"C2H4(g)": 12, "Ir(C2H4)2Cp(g)": -7.5, "CpH(g)": 4.9, "H2(g)": 2.4, "CO(g)": 2.3, "H2O(g)": 2.0}, "left_after_its_purge": {"CHCHC*": 5.2, "O*": 0.51, "C2*": 0.22}}, {"dose": "H2O", "gases_given_off_less_taken_up": {"H2(g)": 42, "H2O(g)": -37, "CO2(g)": 16, "CO(g)": 0.008}, "left_after_its_purge": {"O*": 4.8}}]}, "simulated_window_up_to_400_°C": {"rev-vdW-DF2": "250 to 400 °C", "r²SCAN+rVV10": "300 to 400 °C", "optB88-vdW": "250 to 400 °C", "RPBE": "325 to 400 °C", "agreement": "All have one, and share 325 to 400 °C.", "rev-vdW-DF2, if every adsorbate crowds every other": "none", "what the precursor's own deposition leaves of each window if its carbon can also become graphite with no barrier": {"rev-vdW-DF2": "250 to 375 °C", "r²SCAN+rVV10": "300 to 375 °C", "optB88-vdW": "250 to 375 °C", "RPBE": "325 °C"}, "caveat": "Within rev-vdW-DF2's window, a long dose of the precursor by itself favours solid C. It might go on decomposing on that solid, which the model can't show, so a real window may end far lower.", "solids_within_a_cycle": "At 325 °C rev-vdW-DF2 favours solid C after Ir(C2H4)2Cp, by 1.05 eV an atom. The model keeps such atoms on top, for another dose to remove, so a real film may be less pure, or that solid.", "self-limited growth, without the window's other conditions": {"rev-vdW-DF2": "75 and 250 to 400 °C", "r²SCAN+rVV10": "300 to 400 °C", "optB88-vdW": "250 to 400 °C", "RPBE": "275 to 400 °C"}}}